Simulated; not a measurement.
{"formula": "HfV2H4", "space_group": "I4_1/a", "property": "electric field gradients and quadrupole couplings", "method": {"name": "r²SCAN", "program": "dft", "known_error": "In our tests on 74 crystals, 83 quadrupole couplings of various elements lay typically 10% from the measured ones, and within 25% four times in five, though small ones can be far off."}, "notes": ["The gradients are for atoms at rest. Vzz is the tensor's principal value of largest size. A coupling is the size of eQVzz/h, for the isotope's tabulated quadrupole moment Q (Stone, IAEA, INDC(NDS)-0833, 2021).", "Spin–orbit coupling is left out, which can move the gradients at and beside Hf. In our tests it moved some heavy elements' by next to nothing, and Bi's in Bi₂Se₃ by over half.", "Our tests had no ²H."], "caution": "Some of these results are doubtful; see the notes after them.", "values": {"sites": {"Hf": {"Vzz_1e21_V_per_m2": 1.76, "asymmetry": 0.0, "isotope": "177Hf", "quadrupole_coupling_size_MHz": 144, "highest_NQR_line_MHz": 30.8}, "V": {"Vzz_1e21_V_per_m2": -5.87, "asymmetry": 0.19, "Vzz_axis": "at 73° to the line to its nearest atom, an H", "isotope": "51V", "quadrupole_coupling_size_MHz": 7.38, "highest_NQR_line_MHz": 1.58}, "H": {"Vzz_1e21_V_per_m2": 0.23, "asymmetry": 0.44, "isotope": "2H", "quadrupole_coupling_size_MHz": 0.016, "highest_NQR_line_MHz": 0.014}}}, "structure": {"origin_choice": 2, "cell": {"a": 5.392, "c": 7.796}, "sites": [["Hf", "4a", 0, 0.25, 0.125], ["V", "8d", 0, 0, 0.5], ["H", "16f", 0.1812, 0.067, 0.3136]], "relaxed_in": "r²SCAN", "starting_structure": "a calculated one from the Materials Project"}, "ground_state": {"method": "r²SCAN", "program": "dft", "energy_above_hull_meV_per_atom": 38, "magnetic_order": "none"}, "notes_on_the_results": {"notes": ["By Löwdin's projections, V's d orbitals hold 4.01 electrons, and dxy + dx²−y² − (dxz + dyz)/2 − dz² is −0.17, with z along the axis of Vzz. These counts move charge from anions to cations, so they compare only between sites with like neighbours, and to about 0.03 electron. A positive imbalance makes Vzz more positive, but uneven p orbitals, which aren't counted, often outweigh it.", "At Hf and H, a coarser mesh of k-points may change the gradient by up to a quarter, or by 0.04 × 10²¹ V/m² where it is small."]}, "run_times": {"this_property": ["r²SCAN single point with electric field gradients, 2 runs (14 atoms): 6 s (9×9×9 k-mesh) and 11 s (12×12×12 k-mesh) on 16 vCPUs (AMD EPYC).", "r²SCAN single point (14 atoms, 9×9×9 k-mesh): 9 s on 16 vCPUs (AMD EPYC).", "Together these used 6.9 vCPU-minutes."]}}